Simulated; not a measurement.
{"layers_of": "P", "formula": "P", "series": "Only the coverage changes.", "face": "IrAl(110)", "about": "Part of a network of reactions for the thermal atomic layer deposition of IrAl on itself. The slab was cut from the crystal at rev-vdW-DF2's lattice (a = 3.006 Å), and is 6.5 Å thick, with its lowest 50% of atoms held and Al and Ir outermost. In rev-vdW-DF2 it had the lowest surface energy, by only 1 to 3%, of 8 endings of 5 low-index faces that aren't polar, each in its smallest cell, at chemical potentials midway between those of the film's equilibria with its two neighbouring solids. In rev-vdW-DF2's tests of this slab with Cl, CO and an adatom, a finer k-mesh than the energies' moved an energy of adsorption by up to 0.04 eV (2.2%), a wider cell (where the site was the same) by 0.02 eV (1.0%), and more held layers by 0.08 eV (4.1%), where the percentages are of those energies' mean size.", "method": "Plane-wave PAW DFT in our DFT code. rev-vdW-DF2 made the structures and vibrations, from starts that learned potentials proposed, and r²SCAN+rVV10, optB88-vdW and RPBE are single points on those structures. optB88-vdW is close kin to rev-vdW-DF2, so their agreement shows little. RPBE has no dispersion, so it binds large fragments too weakly, to the slab and to each other. A star marks what is adsorbed. Energies are electronic, with no zero-point energy unless they say so. PET-MAD ran with D3 dispersion. The slab is Al32Ir32, with its lowest 32 atoms held, in a cell of 1.02 nm² by 22.5 Å, with a dipole correction. Its k-mesh is 2×2 shifted for structures and 3×3 for energies, which are extrapolated from a Gaussian smearing of 0.2 eV. Each energy had a search for lower electronic states. rev-vdW-DF2's also tested for a magnet, and the other methods have spin only where it found one. Each layer is the lowest that was found with every copy whole and touching the slab, and with no atom of the slab over about 1.8 Å from its site. It has to repeat with the cell, so an order that doesn't fit is missed. Copies may not come within bonding distance, of about 1.25 single bonds, except by metal, Si or B atoms, or as bare P. Nothing here tests a layer against breaking up, or against a compound of the film.", "known_errors": ["Against 9 binding energies of H, O and small molecules on Ru, Rh and Ir, derived from measurements, the mean absolute error was 0.33 eV (29% of the mean size) in rev-vdW-DF2, 0.49 (43%) in r²SCAN+rVV10, 0.33 (29%) in optB88-vdW and 0.29 (25%) in RPBE. In rev-vdW-DF2, all of them were too strong. RPBE's error is mostly that of NH₃ and two alkanes, which it binds too weakly or not at all. In rev-vdW-DF2, 7 differences between them of over 0.2 eV (0.61 on average) were 25% off, and 100% had the right sign. So rev-vdW-DF2 missed our pass mark (0.2 eV and 25%, with differences under 50% off and 85% right in sign). Trends between faces are barely tested. No measured case had a halogen, a precursor or a large ligand, or was on Mo or a compound.", "Against the 7 densest layers seen in vacuum on Ru and Rh, the mean absolute error was 0.10 of a layer (17% of the mean size) in rev-vdW-DF2, 0.14 (23%) in r²SCAN+rVV10, 0.10 (17%) in optB88-vdW and 0.08 (14%) in RPBE. Ours end where one more molecule binds by under 30 kT, partly at assumed temperatures, and Cl's and Br's were 56% and 31% too dense in rev-vdW-DF2, though slow sticking may limit the measured ones. Against 2 measured falls of binding with coverage on Ru, the mean absolute error was 0.18 eV (41% of the mean size) in rev-vdW-DF2, 0.15 (34%) in r²SCAN+rVV10, 0.18 (40%) in optB88-vdW and 0.07 (16%) in RPBE. So rev-vdW-DF2 met our pass mark (20% in the layers, and 0.2 eV and 50% in the falls). No measured case was of a large ligand, or on Mo or a compound.", "For 42 random fragments and faces, a search twice as long from another seed differed by 0.010 eV a copy on average over 216 counts (4% of their mean change with coverage), and 0.24 at worst, where no atom of the slab had moved by over 0.8 Å. Where one had, it was 0.037 eV a copy on average over 69 counts (11% of their mean change with coverage), and 0.23 at worst.", "In 54 random cases with no spin in the narrower cells, VASP's r²SCAN+rVV10 gave the changes in a copy's mean energy with coverage within 0.011 eV of this program's on average (2.4% of their mean size), and 0.05 eV at worst."], "search": "At each count the learned potential PET-MAD began 64 to 96 relaxations, of ordered and random arrangements and of changes to the lowest. Another learned potential also ranked the lowest, with short anneals. DFT relaxed up to 4 of each count, and a lower one may exist.", "reaction": "PH3(g) → P* + 1.5 H2(g)", "how_to_read": "A further copy's energy is the mean for those added since the row before. Structures have z from the clean slab's highest atom. Only the last listed copy vibrates, with everything else still, and it needn't be a typical one.", "clean_face_in_rev-vdW-DF2": {"sides_Å": [[10.41, 0.0], [-3.47, 9.82]], "repeats_of_its_smallest_cell": 8, "work_function_eV": 5.22, "highest_atoms_Å": "Al 6.94 6.14 -2.25; Al 1.74 6.14 -2.25; Al 5.21 3.68 -2.25; Al 8.68 1.23 -2.25; Al 0.00 3.68 -2.25; Al 3.47 1.23 -2.25; Al 3.47 8.59 -2.25; Al -1.74 8.59 -2.25; Ir 4.34 6.14 -2.33; Ir -0.87 6.14 -2.33; Ir 2.60 3.68 -2.33; Ir 6.08 1.23 -2.33; Ir 7.81 3.68 -2.33; Ir 0.87 1.23 -2.33; Ir 0.87 8.59 -2.33; Ir 6.08 8.59 -2.33; Al 5.21 7.36 0.00; Al 0.00 7.36 0.00; Al 3.47 4.91 0.00; Al 6.94 2.45 0.00; Al -1.73 4.91 0.00; Al 1.74 2.45 0.00; Al 5.21 0.00 0.00; Al 0.00 0.00 0.00; Ir 6.08 4.91 -0.25; Ir 0.87 4.91 -0.25; Ir 4.34 2.45 -0.24; Ir 7.81 0.00 -0.24; Ir -0.87 2.45 -0.24; Ir 2.60 0.00 -0.24; Ir 2.60 7.36 -0.25; Ir -2.60 7.36 -0.25"}, "layers": [{"copies": 1, "per_nm²": 1.0, "each_further_copy_eV": {"rev-vdW-DF2": -1.35, "r²SCAN+rVV10": -1.45, "optB88-vdW": -1.25, "RPBE": -1.02, "range": "0.43 eV, 34% of their mean size (0.20 eV without RPBE)", "signs": "agree"}, "in_rev-vdW-DF2": {"copies_by_their_bonds": {"P to 2 Al and 2 Ir": 1}, "bonds_to_the_slab_Å": {"P–Al": "2.81 to 2.83", "P–Ir": "2.29"}, "mean_bader_charge_e": -0.07, "work_function_eV": 5.16, "largest_move_of_a_slab_atom_Å": 0.14, "the_last_copy's_wavenumbers_cm-1": "76 248 365", "structure_Å": "P 3.48 8.59 1.65"}}, {"copies": 4, "per_nm²": 3.9, "each_further_copy_eV": {"rev-vdW-DF2": -1.16, "r²SCAN+rVV10": -1.2, "optB88-vdW": -1.07, "RPBE": -0.8, "range": "0.40 eV, 38% of their mean size (0.13 eV without RPBE)", "signs": "agree"}, "mean_of_all_copies_eV": {"rev-vdW-DF2": -1.2, "r²SCAN+rVV10": -1.26, "optB88-vdW": -1.11, "RPBE": -0.85}, "in_rev-vdW-DF2": {"copies_by_their_bonds": {"P to 1 Al and 2 Ir": 4}, "bonds_to_the_slab_Å": {"P–Al": "2.38", "P–Ir": "2.44"}, "to_the_nearest_other_copy_Å": "2.61", "contacts_of_bonding_length_between_copies": {"P–P": 2}, "mean_bader_charge_e": -0.28, "work_function_eV": 5.32, "largest_move_of_a_slab_atom_Å": 0.36, "the_last_copy's_wavenumbers_cm-1": "191 197 323", "structure_Å": "P 7.61 5.66 1.62; P 2.80 9.07 1.62; P 4.14 0.75 1.62; P -0.67 4.16 1.62"}}, {"copies": 6, "per_nm²": 5.9, "each_further_copy_eV": {"rev-vdW-DF2": -0.98, "r²SCAN+rVV10": -1.04, "optB88-vdW": -0.88, "RPBE": -0.59, "range": "0.45 eV, 52% of their mean size (0.16 eV without RPBE)", "signs": "agree"}, "mean_of_all_copies_eV": {"rev-vdW-DF2": -1.13, "r²SCAN+rVV10": -1.19, "optB88-vdW": -1.04, "RPBE": -0.76}, "in_rev-vdW-DF2": {"copies_by_their_bonds": {"P to 1 Al and 2 Ir": 6}, "bonds_to_the_slab_Å": {"P–Al": "2.39 to 2.40", "P–Ir": "2.44 to 2.50"}, "to_the_nearest_other_copy_Å": "2.55 to 2.56", "contacts_of_bonding_length_between_copies": {"P–P": 3}, "mean_bader_charge_e": -0.25, "work_function_eV": 5.33, "largest_move_of_a_slab_atom_Å": 0.32, "the_last_copy's_wavenumbers_cm-1": "203 214 341", "structure_Å": "P 5.90 3.19 1.73; P 2.75 1.68 1.70; P 0.72 3.23 1.70; P 6.28 6.67 1.70; P 4.13 8.06 1.70; P 7.98 1.72 1.73"}}, {"copies": 8, "per_nm²": 7.8, "each_further_copy_eV": {"rev-vdW-DF2": -0.53, "r²SCAN+rVV10": -0.53, "optB88-vdW": -0.44, "RPBE": -0.12, "range": "0.41 eV, 101% of their mean size (0.09 eV without RPBE)", "signs": "agree"}, "mean_of_all_copies_eV": {"rev-vdW-DF2": -0.98, "r²SCAN+rVV10": -1.02, "optB88-vdW": -0.89, "RPBE": -0.6}, "in_rev-vdW-DF2": {"copies_by_their_bonds": {"P to 1 Al and 2 Ir": 8}, "bonds_to_the_slab_Å": {"P–Al": "2.39", "P–Ir": "2.48"}, "to_the_nearest_other_copy_Å": "2.50", "contacts_of_bonding_length_between_copies": {"P–P": 4}, "mean_bader_charge_e": -0.25, "work_function_eV": 5.1, "largest_move_of_a_slab_atom_Å": 0.3, "the_last_copy's_wavenumbers_cm-1": "200 212 333", "structure_Å": "P 7.96 1.73 1.74; P 1.02 6.64 1.74; P 6.23 6.64 1.74; P 4.18 8.09 1.74; P 5.92 3.18 1.74; P 0.71 3.18 1.74; P 2.76 1.73 1.74; P -1.02 8.09 1.74"}}, {"copies": 10, "per_nm²": 9.8, "each_further_copy_eV": {"rev-vdW-DF2": -0.56, "r²SCAN+rVV10": -0.44, "optB88-vdW": -0.52, "RPBE": -0.12, "range": "0.44 eV, 107% of their mean size (0.12 eV without RPBE)", "signs": "agree"}, "mean_of_all_copies_eV": {"rev-vdW-DF2": -0.89, "r²SCAN+rVV10": -0.91, "optB88-vdW": -0.81, "RPBE": -0.51}, "in_rev-vdW-DF2": {"copies_by_their_bonds": {"P to 1 Al and 1 Ir": 8, "P to 2 Al and 1 Ir": 2}, "bonds_to_the_slab_Å": {"P–Al": "2.59 to 2.97", "P–Ir": "2.38 to 2.55"}, "to_the_nearest_other_copy_Å": "2.21 to 2.23", "contacts_of_bonding_length_between_copies": {"P–P": 10}, "mean_bader_charge_e": -0.14, "work_function_eV": 5.02, "largest_move_of_a_slab_atom_Å": 0.2, "the_last_copy_is_bonded": "P to 2 Al and 1 Ir", "the_last_copy's_wavenumbers_cm-1": "240 269 303", "structure_Å": "P 5.07 1.93 2.05; P -2.01 6.40 1.96; P 2.08 8.15 1.96; P 6.70 0.24 1.96; P 3.04 1.03 2.13; P -0.11 8.66 2.03; P -0.04 3.21 2.13; P 6.99 4.67 1.96; P 8.20 2.79 2.03; P 0.13 5.43 2.05"}}, {"copies": 12, "per_nm²": 11.7, "each_further_copy_eV": {"rev-vdW-DF2": -0.45, "r²SCAN+rVV10": -0.45, "optB88-vdW": -0.37, "RPBE": 0.03, "range": "0.48 eV, 148% of their mean size (0.08 eV without RPBE)", "signs": "too near zero to tell"}, "mean_of_all_copies_eV": {"rev-vdW-DF2": -0.82, "r²SCAN+rVV10": -0.83, "optB88-vdW": -0.74, "RPBE": -0.42}, "in_rev-vdW-DF2": {"copies_by_their_bonds": {"P to 1 Al and 1 Ir": 7, "P to 2 Al and 1 Ir": 3, "P to 1 Al and 2 Ir": 2}, "bonds_to_the_slab_Å": {"P–Al": "2.41 to 2.99", "P–Ir": "2.35 to 2.64"}, "to_the_nearest_other_copy_Å": "2.18 to 2.36", "contacts_of_bonding_length_between_copies": {"P–P": 11}, "mean_bader_charge_e": -0.18, "work_function_eV": 4.78, "largest_move_of_a_slab_atom_Å": 0.26, "the_last_copy_is_bonded": "P to 1 Al and 1 Ir", "the_last_copy's_wavenumbers_cm-1": "247 262 283", "structure_Å": "P 0.76 3.56 1.72; P 2.85 2.51 2.01; P 6.87 7.89 2.08; P -0.24 8.79 2.12; P -1.61 6.87 2.08; P 5.41 6.17 2.09; P 5.95 3.29 1.75; P 1.70 0.55 2.06; P 5.11 10.40 2.15; P 6.62 -0.39 1.99; P 3.26 7.17 2.05; P 8.20 2.81 1.98"}}, {"copies": 14, "per_nm²": 13.7, "each_further_copy_eV": {"rev-vdW-DF2": -0.11, "r²SCAN+rVV10": -0.04, "optB88-vdW": 0.01, "RPBE": 0.4, "range": "0.51 eV, 364% of their mean size (0.12 eV without RPBE)", "signs": "differ, but only by RPBE's"}, "mean_of_all_copies_eV": {"rev-vdW-DF2": -0.72, "r²SCAN+rVV10": -0.72, "optB88-vdW": -0.63, "RPBE": -0.3}, "in_rev-vdW-DF2": {"copies_by_their_bonds": {"P to 1 Al and 1 Ir": 7, "P to 2 Al and 1 Ir": 4, "P to 1 Ir": 2, "P to 1 Al and 2 Ir": 1}, "bonds_to_the_slab_Å": {"P–Al": "2.41 to 2.98", "P–Ir": "2.36 to 2.82"}, "to_the_nearest_other_copy_Å": "2.17 to 2.29", "contacts_of_bonding_length_between_copies": {"P–P": 17}, "mean_bader_charge_e": -0.17, "work_function_eV": 4.64, "largest_move_of_a_slab_atom_Å": 0.31, "the_last_copy_is_bonded": "P to 1 Al and 1 Ir", "the_last_copy's_wavenumbers_cm-1": "230 248 280", "structure_Å": "P 1.60 4.59 2.16; P 3.64 2.75 2.14; P 7.89 8.22 2.10; P 1.53 8.01 1.99; P 6.34 6.72 1.85; P -0.37 5.56 1.99; P 6.57 4.52 2.02; P 0.30 1.83 2.12; P 2.37 0.89 1.96; P 6.08 9.71 2.10; P 6.54 -0.14 2.06; P 5.68 1.89 1.86; P 3.04 6.40 2.16; P 8.75 3.68 2.10"}}, {"copies": 16, "per_nm²": 15.6, "each_further_copy_eV": {"rev-vdW-DF2": -0.03, "r²SCAN+rVV10": 0.13, "optB88-vdW": 0.02, "RPBE": 0.49, "range": "0.52 eV, 310% of their mean size (0.16 eV without RPBE)", "signs": "too near zero to tell"}, "mean_of_all_copies_eV": {"rev-vdW-DF2": -0.63, "r²SCAN+rVV10": -0.61, "optB88-vdW": -0.55, "RPBE": -0.2}, "in_rev-vdW-DF2": {"copies_by_their_bonds": {"P to 1 Al and 1 Ir": 6, "P to 1 Ir": 6, "P to 1 Al": 2, "P to 2 Al and 1 Ir": 2}, "bonds_to_the_slab_Å": {"P–Al": "2.43 to 2.90", "P–Ir": "2.37 to 2.58"}, "to_the_nearest_other_copy_Å": "2.13 to 2.23", "contacts_of_bonding_length_between_copies": {"P–P": 18}, "mean_bader_charge_e": -0.14, "work_function_eV": 4.75, "largest_move_of_a_slab_atom_Å": 0.22, "the_last_copy_is_bonded": "P to 1 Al and 1 Ir", "the_last_copy's_wavenumbers_cm-1": "230 308 317", "structure_Å": "P 3.15 5.95 1.93; P 4.89 1.04 1.93; P -1.78 5.36 2.93; P -0.05 0.45 2.93; P -1.00 2.32 2.15; P -2.73 7.23 2.15; P 4.18 3.10 2.20; P 2.44 8.01 2.20; P 1.45 4.52 2.22; P -0.29 9.43 2.22; P 6.26 4.07 2.14; P 4.53 8.98 2.14; P 1.73 1.16 2.01; P 0.00 6.07 2.01; P 7.44 1.31 1.97; P 5.71 6.22 1.97"}}], "denser_layers": "With 17 copies PET-MAD's relaxations left no such layer: a copy rose out of contact with the slab (30 starts); one of the slab's atoms left its site (2 starts). DFT didn't try that count. So the last row is where the search ended, and a real layer may saturate before or after it.", "whether_the_methods_agree_on_further_copies": {"margin_eV": 0.05, "on_each_member's_sign": {"agree": 5, "disagree": 1, "too_close_to_tell": 2}, "on_each_pair's_order": {"agree": 25, "disagree": 1, "too_close_to_tell": 2}}, "run_times": ["a search for a fragment's layers with the learned potential PET-MAD (82 atoms): 1,396 s on 16 vCPUs (AMD EPYC).", "anneals by molecular dynamics, and relaxations with a learned potential, and not DFT, 8 runs (65 to 80 atoms): 78 to 121 s each on one shared H100.", "relaxations with a learned potential, and not DFT, 8 runs (65 to 80 atoms): 1 s each on one shared H100.", "rev-vdW-DF2 relaxation of a slab in our DFT code, 31 runs (64 to 80 atoms): 18 to 131 s each on 16 vCPUs (AMD EPYC, Intel Xeon).", "rev-vdW-DF2 single point on a slab in our DFT code, with a search for lower electronic states, 10 runs (64 to 80 atoms): 18 to 257 s each on 16 vCPUs (AMD EPYC).", "r²SCAN+rVV10 single point on a slab in our DFT code, with a search for lower electronic states, 9 runs (64 to 80 atoms): 67 to 145 s each on 16 vCPUs (AMD EPYC, Intel Xeon).", "optB88-vdW single point on a slab in our DFT code, with a search for lower electronic states, 9 runs (64 to 80 atoms): 24 to 51 s each on 16 vCPUs (AMD EPYC).", "RPBE single point on a slab in our DFT code, with a search for lower electronic states, 9 runs (64 to 80 atoms): 18 to 45 s each on 16 vCPUs (AMD EPYC, Intel Xeon).", "rev-vdW-DF2 force constants of an adsorbate by finite differences in our DFT code, 8 runs (65 to 80 atoms): 56 to 127 s each on 16 vCPUs (AMD EPYC)."]}